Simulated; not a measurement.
{"formula": "CoSnF6·6H2O", "space_group": "P-1", "property": "orbital make-up of the electronic states", "method": {"name": "r²SCAN+U+rVV10 (U = 2.3 eV on Co), with Löwdin's projections of the states", "program": "our DFT code", "known_error": "In our tests on eleven compounds of Cr to Ni, VASP's U, which acts on other orbitals than our DFT code's, gave the d states 1 to 9 points more of the valence edge, in one made the lowest empty state another band's, and moved the d states' centre up by up to 0.4 eV and the anion's p down by up to 0.6 in the five where those were compared, while another choice of orbitals often changes a share by 10 to 60% of itself."}, "notes": ["Our DFT code projects the states on free atoms' orbitals, made orthogonal by Löwdin's method, and our own script averages over energy, so counts and shares are approximate.", "A shell's centre is the mean energy of the middle 80% of its filled states, over all its element's atoms, and its marks are the means around their 10% and 90% points. Its count includes its share of the bonds, so a formally empty shell has one too.", "What a shell has below the lowest energy that is counted, as in the 2s bands of N, O and F, is left out, so its count can be short.", "Energies are from the valence-band top, and states are counted down to −12 eV, or −17 for Sn 5s. A shell may have gaps between its marks, so its centre is a mean and needn't be a level. Weight in a distant band can pull a mark far out, and the centre too.", "The U lowers the filled states of the shell that it acts on and raises the empty ones, so these figures depend on its size.", "The shares of the highest filled and the lowest empty state are means over any states that are degenerate with them. Those within 0.3 eV can differ, since a flatter band nearby can outweigh that state.", "The rest of the states lies in shells that aren't named, such as most elements' outer s, or in no orbital, as between the atoms. Most metals' empty p shells aren't projected on, so their neighbours' counts and shares take in part of that weight.", "These states are calculated without spin–orbit coupling, which would split Sn 5p.", "The remaining notes are on the crystal's structure and ground state.", "In our tests on oxides, the gap in r²SCAN with a U missed measured ones by 0.5 eV on average, and was about as often too wide as too narrow.", "r²SCAN+U+rVV10 can choose the wrong magnetic order, or give one to a crystal that really has none.", "With a U, an order of the d orbitals can distort a crystal far more than it really does."], "caution": "The crystal's structure or ground state is in some doubt; see the notes after the results.", "values": {"filled_shells": {"Co 3d": {"electrons_per_atom": 7.2, "centre_eV": -1.96, "lower_mark_eV": -5.3, "upper_mark_eV": -0.1}, "Sn 5s": {"electrons_per_atom": 0.5, "centre_eV": -8.31, "lower_mark_eV": -8.9, "upper_mark_eV": -7.4}, "Sn 5p": {"electrons_per_atom": 0.7, "centre_eV": -5.81, "lower_mark_eV": -6.7, "upper_mark_eV": -4.6}, "O 2p": {"electrons_per_atom": 5.1, "centre_eV": -4.67, "lower_mark_eV": -8.2, "upper_mark_eV": -1.9}, "H 1s": {"electrons_per_atom": 0.3, "centre_eV": -7.85, "lower_mark_eV": -8.5, "upper_mark_eV": -5.3}, "F 2p": {"electrons_per_atom": 5.6, "centre_eV": -4.38, "lower_mark_eV": -6.6, "upper_mark_eV": -3.5}}, "shares_within_0.3_eV_of_the_valence_band_top_percent": {"Co 3d": 87, "O 2p": 11, "H 1s": 1, "the rest": 1}, "shares_within_0.3_eV_of_the_conduction_band_bottom_percent": {"Sn 5s": 39, "H 1s": 23, "F 2p": 14, "O 2p": 2, "Sn 5p": 1, "the rest": 20}, "shares_of_the_highest_filled_state_percent": {"Co 3d": 83, "O 2p": 15, "H 1s": 1, "the rest": 1}, "shares_of_the_lowest_empty_state_percent": {"Sn 5s": 37, "H 1s": 27, "F 2p": 12, "O 2p": 1, "the rest": 24}, "other_spins_edge_below_the_valence_band_top_eV": 0.59, "other_spins_edge_above_the_conduction_band_bottom_eV": 0.02, "top_and_bottom_have_opposite_spins": true}, "structure": {"cell": {"a": 6.407, "b": 6.476, "c": 6.582, "alpha": 96.93, "beta": 95.45, "gamma": 95.29}, "sites": [["Co", "1a", 0, 0, 0], ["Sn", "1h", 0.5, 0.5, 0.5], ["O", "2i", 0.0537, 0.8994, 0.6993], ["O", "2i", 0.1138, 0.2974, 0.9481], ["O", "2i", 0.3036, 0.9356, 0.1], ["H", "2i", 0.0534, 0.1775, 0.4037], ["H", "2i", 0.1682, 0.3147, 0.8175], ["H", "2i", 0.1854, 0.8383, 0.6835], ["H", "2i", 0.189, 0.4029, 0.0538], ["H", "2i", 0.3134, 0.8139, 0.1723], ["H", "2i", 0.4081, 0.0461, 0.1699], ["F", "2i", 0.2498, 0.3373, 0.5757], ["F", "2i", 0.3275, 0.573, 0.2597], ["F", "2i", 0.4303, 0.7521, 0.6684]], "relaxed_in": "r²SCAN+U+rVV10 (U = 2.3 eV on Co)", "starting_structure": "a calculated one from the Materials Project"}, "ground_state": {"method": "r²SCAN+U+rVV10", "program": "our DFT code", "energy_above_hull_meV_per_atom": 0, "magnetic_order": "ferromagnetic", "kind_of_order_is_decided_in_this_method": false}, "notes_on_the_results": {"notes": ["The remaining notes are on the crystal's structure and ground state.", "The crystal's relaxation began in space group R-3 with 26 atoms in the primitive cell, and didn't keep that symmetry.", "The magnetic order is undecided, since the lowest states are too close to rank with confidence.", "The electrons with a U may settle in several states, and this is the lowest that a search found in this cell."]}, "run_times": {"this_property": ["Our DFT code, r²SCAN+U+rVV10 single point with density of states (26 atoms, 4×4×4 k-mesh, 9×9×9 k-mesh for the density of states, spin-polarised): 1.7 min on 16 vCPUs (AMD EPYC)."]}}